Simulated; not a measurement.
{"formula": "Gd2C2Cl", "space_group": "C2/c", "property": "magnetic ground state among collinear orders", "method": {"name": "r²SCAN", "program": "dft", "known_error": "On compounds whose moments are Gd's in our tests, it told rightly whether a magnet has a net moment or is an antiferromagnet in 74 of 88, and gave a net moment to 14 of the 68 antiferromagnets. Its competing phases and elements may have used any of our builds. Put on one zero, their energies agreed within 0.13 meV per atom in nine of ten, but about one magnetic run in fifty ended in another state."}, "notes": ["The moments are spins alone, and a site's is that within a sphere whose radius is about 0.4 of its atom's shortest bond.", "r²SCAN can choose the wrong magnetic order in a metal."], "caution": "Some of these results are doubtful; see the notes after them.", "structure": {"cell": {"a": 14.441, "b": 3.999, "c": 6.552, "beta": 103.12}, "sites": [["Gd", "8f", 0.1518, 0.1909, 0.1542], ["C", "8f", 0.2197, 0.365, 0.5268], ["Cl", "4e", 0, 0.7471, 0.25]], "relaxed_in": "r²SCAN", "starting_structure": "a calculated one, made by putting other elements into a structure from the Materials Project or the Crystallography Open Database and relaxing it with the learned potential PET-OMat"}, "values": {"magnetic_order": "antiferromagnetic", "kind_of_order_is_decided_in_this_method": true, "net_moment_μB_per_formula_unit": 0.0, "site_moments_μB": {"Gd": [6.88, -6.88]}, "list_of_orders": [{"order": "the ground state's order (spins opposed in none of the Gd–Gd pairs at 3.47 Å, all at 3.61 Å, all at 4.66 Å, none at 6.07 Å and none at 6.27 Å)", "energy_meV_per_magnetic_atom": -18.3}, {"order": "spins opposed in none of the Gd–Gd pairs at 3.47 Å, all at 3.61 Å, none at 4.66 Å, all at 6.07 Å and all at 6.27 Å", "energy_meV_per_magnetic_atom": -17.7}, {"order": "spins opposed in half of the Gd–Gd pairs at 3.47 Å, none at 3.61 Å, none at 4.66 Å, none at 6.07 Å and all at 6.27 Å", "energy_meV_per_magnetic_atom": -13.6}, {"order": "spins opposed in all of the Gd–Gd pairs at 3.47 Å, none at 3.61 Å, none at 4.66 Å, none at 6.07 Å and none at 6.27 Å", "energy_meV_per_magnetic_atom": -11.9}, {"order": "parallel spins", "energy_meV_per_magnetic_atom": 0}]}, "ground_state": {"method": "r²SCAN", "program": "dft", "energy_above_hull_meV_per_atom": 0}, "notes_on_the_results": {"notes": ["By their coarse meshes of k-points, the list's energies can be several meV off.", "Spins are parallel out to 3.46 Å, and opposed in all of the Gd–Gd pairs at 3.61 Å and in all at 3.87 Å. The spins form (001) layers 1.2 to 2.0 Å apart, two up and two down. The pairs that Cl bridges at over 140° are Gd–Cl–Gd at 6.06 Å (171°) and 6.27 Å (174°), all parallel.", "This is the lowest state found from 11 collinear starts. The list's distances and energies, per Gd, are from rougher runs with fewer k-points, on the structure relaxed from parallel spins. With the two compared states relaxed and with the full k-points, this state lies 18.7 meV per Gd below parallel spins. The list leaves out further states, from −11.8 up."]}}